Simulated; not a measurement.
{"formula": "BaSr2TiO5", "space_group": "Immm", "property": "phonon spectrum", "method": {"name": "harmonic phonons by finite displacements in r²SCAN", "program": "The DFT code for the forces and phonopy 4.13 for the interpolation, with our own scripts for the force constants and sums", "known_error": "In our tests of r²SCAN on insulators without moments, the highest optical frequency at Γ, without any longitudinal shift, was typically 1.3% from the measured one (91 crystals) and the entropy at 298 K 1.2% (62), with nine in ten within about 6 and 4%, but one soft polar mode was 30% too low."}, "notes": ["The force constants are from frozen waves at 12 distinct wavevectors, on a superlattice that is at least 14 Å across.", "The LO–TO splitting is from Born charges and ε∞ found by perturbation theory with r²SCAN.", "The optical frequencies at Γ are without the shift of the longitudinal modes.", "The sums over the modes are given whether or not the crystal survives to each temperature, and leave out anharmonicity and thermal expansion.", "An instability between the calculated wavevectors could be missed, as could a weak one to a uniform strain.", "The Debye temperature is that of a Debye spectrum with the same mean frequency, and can lie far from the usual one, which rests on the sound waves.", "The dispersion's lines are in the reciprocal axes of the conventional cell, and run from Γ up to the wave that doubles the primitive cell. At ζ = 0 the longitudinal modes have their shift for that direction.", "Wavevectors q are in the reciprocal axes of the conventional cell.", "The remaining notes are on the crystal's structure and ground state.", "In a wide-gap oxide of Ti, V, Nb, Ta, Mo or W, the gap in r²SCAN is typically 0 to 15% below the measured edge of absorption, by our tests."], "values": {"has_imaginary_modes": false, "highest_frequency_cm-1": 761, "optical_frequencies_at_gamma_cm-1": [58, 58, 106, 140, 166, 172, 182, 184, 194, 201, 214, 224, 244, 296, 296, 309, 336, 376, 413, 413, 436, 508, 514, 589], "highest_longitudinal_frequency_at_gamma_cm-1": 667, "frequencies_at_zone_boundary_cm-1": {"q = (0, 0, 1)": [44, 47, 84, 88, 96, 111, 140, 146, 166, 172, 175, 200, 205, 225, 249, 254, 278, 298, 346, 350, 386, 426, 456, 474, 514, 585, 620], "q = (0, 1/2, 1/2)": [51, 73, 84, 89, 106, 126, 144, 158, 175, 180, 183, 202, 217, 234, 255, 264, 280, 288, 341, 357, 376, 446, 467, 490, 515, 551, 594], "q = (1/2, 1/2, 0)": [75, 80, 83, 106, 121, 156, 158, 162, 170, 197, 207, 212, 222, 260, 273, 274, 342, 352, 365, 402, 422, 427, 428, 444, 495, 519, 760], "q = (1/2, 0, 1/2)": [81, 84, 111, 118, 124, 133, 148, 156, 159, 178, 192, 197, 241, 248, 279, 292, 301, 368, 374, 375, 384, 395, 454, 455, 502, 535, 761]}, "dispersion_cm-1": {"(ζ, 0, 0)": {"ζ = 0": [0, 0, 0, 58, 72, 105, 140, 166, 172, 182, 192, 194, 214, 224, 244, 296, 296, 309, 336, 376, 413, 413, 436, 448, 508, 589, 667], "ζ = 1/2": [80, 82, 110, 119, 127, 141, 142, 159, 164, 174, 183, 199, 217, 268, 280, 292, 313, 357, 375, 375, 384, 395, 440, 472, 500, 534, 761], "ζ = 1": [44, 47, 84, 88, 96, 111, 140, 146, 166, 172, 175, 200, 205, 225, 249, 254, 278, 298, 346, 350, 386, 426, 456, 474, 514, 585, 620]}, "(0, ζ, 0)": {"ζ = 0": [0, 0, 0, 58, 100, 105, 140, 172, 182, 184, 192, 194, 201, 214, 224, 244, 296, 296, 336, 376, 412, 413, 436, 508, 514, 584, 589], "ζ = 1/2": [50, 75, 76, 101, 106, 125, 139, 160, 163, 183, 197, 202, 202, 253, 255, 261, 284, 284, 341, 358, 374, 446, 458, 515, 519, 529, 598], "ζ = 1": [44, 47, 84, 88, 96, 111, 140, 146, 166, 172, 175, 200, 205, 225, 249, 254, 278, 298, 346, 350, 386, 426, 456, 474, 514, 585, 620]}, "(0, 0, ζ)": {"ζ = 0": [0, 0, 0, 58, 58, 105, 140, 166, 172, 182, 184, 194, 201, 214, 224, 296, 296, 309, 314, 351, 413, 413, 436, 504, 514, 589, 603], "ζ = 1/2": [36, 41, 66, 71, 78, 113, 132, 152, 164, 179, 185, 187, 203, 221, 235, 289, 290, 297, 326, 351, 398, 423, 446, 489, 514, 587, 613], "ζ = 1": [44, 47, 84, 88, 96, 111, 140, 146, 166, 172, 175, 200, 205, 225, 249, 254, 278, 298, 346, 350, 386, 426, 456, 474, 514, 585, 620]}}, "density_of_states": {"bin_width_cm-1": 40, "percent_of_modes": [0, 6, 12, 10, 12, 8, 9, 5, 6, 8, 5, 5, 6, 2, 1, 1, 1, 1, 2, 0]}, "mean_frequency_cm-1": 277, "mean_frequency_by_element_cm-1": {"Ba": 88, "Sr": 157, "Ti": 302, "O": 357}, "debye_temperature_of_the_mean_frequency_K": 531, "widest_gap_cm-1": 0, "zero_point_energy_meV_per_atom": 51.5, "vibrational_free_energy_meV_per_atom": {"50 K": 51, "100 K": 49, "200 K": 36, "298 K": 15, "600 K": -89, "1000 K": -285}, "vibrational_entropy_J_per_K_mol_atoms": {"50 K": 2.0, "100 K": 7.0, "200 K": 16.8, "298 K": 24.6, "600 K": 40.5, "1000 K": 52.8}, "isochoric_heat_capacity_J_per_K_mol_atoms": {"50 K": 4.3, "100 K": 10.5, "200 K": 17.8, "298 K": 21.0, "600 K": 23.8, "1000 K": 24.5}, "isochoric_specific_heat_at_298_K_J_per_g_K": 0.429, "mean_on_site_force_constant_N_per_m": {"Ba": 80, "Sr": 148, "Ti": 307, "O": 141}, "rms_displacement_along_one_axis_at_298_K_Å": {"Ba": 0.098, "Sr": 0.073, "Ti": 0.069, "O": 0.089}, "rms_displacement_along_one_axis_at_0_K_Å": {"Ba": 0.04, "Sr": 0.037, "Ti": 0.039, "O": 0.06}, "rms_displacement_by_axis_at_298_K_Å": {"Ba": {"a": 0.109, "b": 0.097, "c": 0.089}, "Sr": {"a": 0.077, "b": 0.075, "c": 0.066}, "Ti": {"a": 0.06, "b": 0.078, "c": 0.067}, "O": {"a": 0.092, "b": 0.09, "c": 0.084}}}, "structure": {"cell": {"a": 3.878, "b": 5.987, "c": 11.74}, "sites": [["Ba", "2a", 0, 0, 0], ["Sr", "4j", 0.5, 0, 0.2863], ["Ti", "2c", 0.5, 0.5, 0], ["O", "2d", 0.5, 0, 0.5], ["O", "8l", 0, 0.2309, 0.376]], "relaxed_in": "r²SCAN", "starting_structure": "a calculated one from the Alexandria database"}, "ground_state": {"method": "r²SCAN", "program": "dft", "energy_above_hull_meV_per_atom": 29, "magnetic_order": "none"}, "notes_on_the_results": {"notes": ["The zone's boundary is listed only where a wave doubles the cell. The softest mode there has 83% of its kinetic energy on Ba and 15% on Ti, and moves the atoms mostly along b. Ba moves furthest.", "The spectrum has no gap wider than 6 cm⁻¹."]}, "run_times": {"this_property": ["r²SCAN single point, 13 runs (9 atoms, 128 k-points): 11 to 17 s each on 4 vCPUs (AMD EPYC), summing to 3.3 min.", "r²SCAN single point, 81 runs: from 8 s (18 atoms, 64 k-points) to 33 s (36 atoms, 32 k-points) on 16 vCPUs (AMD EPYC), summing to 24 min.", "r²SCAN DFPT permittivity and Born charges with their ground state (9 atoms, 64 k-points, further k-points of its own for the field's response): 27 s on 4 vCPUs (AMD EPYC).", "phonopy, phonon spectrum and thermal properties from given force constants (9 atoms): 3 s on 4 vCPUs (AMD EPYC).", "phonopy, phonon density of states from given force constants (9 atoms): 2 s on 4 vCPUs (AMD EPYC).", "phonopy, phonon dispersion from given force constants (9 atoms): 1 s on 4 vCPUs (AMD EPYC).", "Together these used 6.6 vCPU-hours."]}}